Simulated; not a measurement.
{"formula": "Ag5Ga3", "space_group": "Immm", "property": "Bader charges", "method": {"name": "r²SCAN, with Bader's analysis of the density", "program": "our DFT code", "known_error": "In our tests on over 100 crystals, our DFT code's and VASP's mean charges of an element differed by 0.01 e in the median, and by about 0.3 e at most, in perchlorates, where our DFT code's match a calculation with all the electrons."}, "notes": ["Sites are numbered by element in the order of the structure's list, and are given only where an element's atoms differ by 0.05 e or more.", "A Bader charge is not an oxidation state: in a salt it's usually smaller, and in an alloy it also counts how the atoms share the space.", "Our own script averages the atoms' charges, and gives any maximum of the density on a bond between two like atoms of a non-metal or metalloid to those atoms.", "Electrons between the atoms, as in an electride, count as an atom's unless the density has a maximum there."], "structure": {"cell": {"a": 4.584, "b": 4.928, "c": 12.142}, "sites": [["Ag", "2a", 0, 0, 0], ["Ag", "4i", 0, 0, 0.2436], ["Ag", "4j", 0.5, 0, 0.3799], ["Ga", "2c", 0.5, 0.5, 0], ["Ga", "4j", 0.5, 0, 0.128]], "relaxed_in": "r²SCAN", "starting_structure": "a calculated one from the Alexandria database"}, "values": {"mean_charges_e": {"Ag": -0.1, "Ga": 0.17}, "charges_of_unlike_sites_e": {"Ag1": -0.11, "Ag2": -0.13, "Ag3": -0.07}, "mean_basin_volumes_Å3": {"Ag": 17.6, "Ga": 16.3}}, "ground_state": {"method": "r²SCAN", "program": "our DFT code", "energy_above_hull_meV_per_atom": 60, "magnetic_order": "none"}, "notes_on_the_results": {"notes": ["The remaining notes are on the crystal's structure and ground state.", "Another structure of this formula, one from Alexandria in space group Pmm2, lies 7 meV per atom below the crystal."]}, "run_times": {"this_property": ["Our DFT code, r²SCAN single point with Bader charges (8 atoms, 768 k-points): 39 s on 4 vCPUs (Intel Xeon)."]}}